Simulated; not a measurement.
{"formula": "C16H14O6", "space_group": "P-1", "property": "relaxed structure and formation energy", "method": {"name": "r²SCAN+rVV10", "program": "dft", "known_error": "On molecular and organic crystals with hydrogen in our tests, none with a Hubbard U, it put 14 formation energies 0.1 eV per atom below their measured enthalpies, and made volumes 5% too small, on average. Its competing phases and elements may have used any of our builds. Put on one zero, their energies agreed within 0.13 meV per atom in nine of ten, but about one magnetic run in fifty ended in another state."}, "notes": ["The hull is built from a list of measured and predicted phases of these elements, in the same method. Most of those were relaxed by a learned potential and then loosely by DFT, which in a few left the potential's cell as it was.", "The formation energy leaves out zero-point energy, which matters with so much hydrogen.", "The cohesive energy is relative to free atoms, and not to free molecules.", "An organic compound can lie far above the hull and still keep, since its bonds change only over high barriers.", "The groups are judged by their atoms' distances, and leave out bonds to metals.", "A label such as C1 counts that element's sites, in the structure's order.", "The formation energy is relative to graphite, H₂ molecules and O₂ molecules.", "Our list of phases has no other structure of this formula, so none was compared."], "caution": "Some of these results are doubtful; see the notes after them.", "values": {"formation_energy_eV_per_atom": -0.301, "energy_above_hull_meV_per_atom": 250, "cohesive_energy_eV_per_atom": 5.11, "band_gap_eV": 1.17, "gap_is_direct": false, "least_direct_gap_eV": 1.27, "density_g_per_cm3": 1.59, "volume_Å3_per_atom": 8.79, "magnetic_order": "none", "covalent_groups_of_non_metals_per_formula_unit": {"C16H14O6": 1}, "dimensions_of_bonding": 0, "is_polar": false, "nearest_neighbours_Å": {"H–O": 1.01, "C–H": 1.08, "C–O": 1.23, "C–C": 1.36}, "neighbours": {"C1, C4, C9, C11 and C15": "1 O at 1.23 to 1.35 Å and 2 C at 1.36 to 1.49 Å", "C2, C7, C8 and C12": "3 C at 1.37 to 1.49 Å", "C3": "3 H at 1.09 Å and 1 C at 1.48 Å", "C5, C13 and C16": "1 H at 1.08 Å and 2 C at 1.36 to 1.42 Å (C–C–C 119 to 120°)", "C6": "1 H at 1.09 Å, 2 O at 1.40 and 1.45 Å and 1 C at 1.49 Å", "C10 and C14": "3 H at 1.09 Å and 1 O at 1.42 to 1.43 Å", "H1": "1 O at 1.01 Å, facing 1 O at 1.61 Å (O–H···O 151°)", "H2, H3, H4, H5, H6, H7, H8, H9, H10, H11, H12, H13 and H14": "1 C at 1.08 to 1.09 Å", "O1": "1 H at 1.01 Å and 1 C at 1.34 Å", "O2 and O6": "1 C at 1.23 to 1.26 Å", "O3, O4 and O5": "2 C at 1.34 to 1.45 Å (114 to 118° apart)"}, "lowest_mixture_of_other_formulas": [{"formula": "H2O", "space_group": "R-3", "share_of_atoms": 0.5, "formation_energy_eV_per_atom": -1.067, "structure_is_from": "the Materials Project"}, {"formula": "C", "share_of_atoms": 0.431}, {"formula": "CH4", "space_group": "I-43m", "share_of_atoms": 0.069, "formation_energy_eV_per_atom": -0.258, "structure_is_from": "the Materials Project"}], "energy_above_that_mixture_meV_per_atom": 250}, "structure": {"cell": {"a": 7.951, "b": 8.59, "c": 10.648, "alpha": 86.24, "beta": 79.1, "gamma": 62.42}, "sites": [["C", "2i", 0.002, 0.3176, 0.4239], ["C", "2i", 0.028, 0.1287, 0.6477], ["C", "2i", 0.0285, 0.5847, 0.6961], ["C", "2i", 0.0427, 0.0138, 0.7547], ["C", "2i", 0.1584, 0.2675, 0.4804], ["C", "2i", 0.1619, 0.77, 0.3942], ["C", "2i", 0.1772, 0.1604, 0.5892], ["C", "2i", 0.2196, 0.9376, 0.8064], ["C", "2i", 0.2366, 0.8328, 0.9154], ["C", "2i", 0.2615, 0.3484, 0.9249], ["C", "2i", 0.3576, 0.0897, 0.6426], ["C", "2i", 0.3736, 0.9745, 0.754], ["C", "2i", 0.4023, 0.7671, 0.9708], ["C", "2i", 0.4571, 0.5111, 0.3375], ["C", "2i", 0.4497, 0.1918, 0.0824], ["C", "2i", 0.463, 0.089, 0.1919], ["H", "2i", -0.0124, 0.8597, 0.9191], ["H", "2i", 0.0283, 0.6663, 0.7705], ["H", "2i", 0.0837, 0.4556, 0.2719], ["H", "2i", 0.1282, 0.3636, 0.9001], ["H", "2i", 0.169, 0.4684, 0.6799], ["H", "2i", 0.2719, 0.3005, 0.4379], ["H", "2i", 0.246, 0.8419, 0.388], ["H", "2i", 0.2474, 0.4769, 0.9469], ["H", "2i", 0.3469, 0.057, 0.2303], ["H", "2i", 0.3812, 0.2834, 0.8457], ["H", "2i", 0.4056, 0.6919, 0.0568], ["H", "2i", 0.4637, 0.4276, 0.4203], ["H", "2i", 0.4649, 0.5715, 0.7482], ["H", "2i", 0.478, 0.4052, 0.6483], ["O", "2i", 0.0941, 0.7952, 0.9697], ["O", "2i", 0.0955, 0.017, 0.1973], ["O", "2i", 0.1393, 0.7257, 0.5283], ["O", "2i", 0.2626, 0.6161, 0.3185], ["O", "2i", 0.2874, 0.2418, 0.035], ["O", "2i", 0.4823, 0.1344, 0.5989]], "relaxed_in": "r²SCAN+rVV10", "before_relaxation": {"source": "a measured one from the Crystallography Open Database", "space_group": "P-1", "cell": {"a": 7.993, "b": 8.767, "c": 10.816, "alpha": 86.32, "beta": 80.07, "gamma": 63.37}, "sites": [["C", "2i", 0.0009, 0.3124, 0.4279], ["C", "2i", 0.0259, 0.1287, 0.6484], ["C", "2i", 0.0327, 0.5903, 0.6906], ["C", "2i", 0.038, 0.0161, 0.7552], ["C", "2i", 0.1553, 0.2631, 0.4835], ["C", "2i", 0.1629, 0.7704, 0.3939], ["C", "2i", 0.1733, 0.1586, 0.5914], ["C", "2i", 0.2159, 0.9382, 0.8064], ["C", "2i", 0.2326, 0.835, 0.9129], ["C", "2i", 0.2646, 0.3479, 0.931], ["C", "2i", 0.3528, 0.0879, 0.645], ["C", "2i", 0.3684, 0.9746, 0.755], ["C", "2i", 0.3982, 0.7696, 0.9671], ["C", "2i", 0.4448, 0.5165, 0.3361], ["C", "2i", 0.4556, 0.1907, 0.0847], ["C", "2i", 0.4686, 0.0895, 0.1914], ["H", "2i", 0.0085, 0.8602, 0.9214], ["H", "2i", 0.0438, 0.6592, 0.7537], ["H", "2i", 0.0737, 0.4364, 0.2786], ["H", "2i", 0.1459, 0.3676, 0.9037], ["H", "2i", 0.1502, 0.484, 0.6745], ["H", "2i", 0.251, 0.2977, 0.4511], ["H", "2i", 0.2567, 0.8374, 0.3788], ["H", "2i", 0.259, 0.4574, 0.9519], ["H", "2i", 0.3661, 0.065, 0.2268], ["H", "2i", 0.3709, 0.2911, 0.8632], ["H", "2i", 0.4098, 0.6988, 0.0385], ["H", "2i", 0.4477, 0.4506, 0.4131], ["H", "2i", 0.4885, 0.5618, 0.736], ["H", "2i", 0.4928, 0.4108, 0.6578], ["O", "2i", 0.0933, 0.7946, 0.9671], ["O", "2i", 0.0984, 0.013, 0.2003], ["O", "2i", 0.1417, 0.7302, 0.5249], ["O", "2i", 0.2528, 0.6204, 0.32], ["O", "2i", 0.2909, 0.2427, 0.0387], ["O", "2i", 0.477, 0.1302, 0.6027]]}}, "measured": ["Measured at 193 K: a = 7.993 Å, b = 8.767 Å, c = 10.816 Å, α = 86.32°, β = 80.07° and γ = 63.37° (Opatz et al., Journal of natural products, 2008; COD 1504467). The relaxed volume is 5.2% smaller. In the measured cell, the relaxed fractional coordinates put every atom but H within 0.10 Å of its measured place, and every H within 0.22 Å. A measured place of H is often rough, above all where it was found with X-rays, which hardly see H and put it too near the atom that it is bonded to."], "notes_on_the_results": {"notes": ["DFT reaches this structure both by itself and after a learned potential has taken the relaxation's first steps. No distortion of lower symmetry was looked for, except any that an order of spins or orbitals brings, so the crystal may be unstable against one.", "Its volume ends 5% smaller than in the measured structure from which it began. The calculation leaves out thermal and zero-point expansion.", "The strongest bonds, judged by their lengths, form separate C₁₆H₁₄O₆ groups, and the shortest contact between those is H–H at 2.22 Å. Between atoms other than H it is C–O at 3.01 Å.", "No moments survive from a start with parallel spins.", "The band gap is indirect, from the zone-boundary point k = (0.5, 0, 0.5) to the zone-boundary point k = (0, 0.5, −0.5). The least direct gap lies at a point near k = (−0.37, 0.03, 0.25). Here k is in the reciprocal axes of the conventional cell.", "In our tests on crystals of molecules, so narrow a gap in r²SCAN+rVV10 was typically 25 to 40% narrower than HSE06's, which may itself be too narrow."]}, "run_times": {"relaxation_and_ground_state": ["The learned potential PET-MAD, first guess at the structure, which DFT may not use (72 atoms): 62 s on 4 vCPUs (AMD EPYC).", "r²SCAN+rVV10 single point, 2 runs (72 atoms, 18 k-points, spin-polarised): 30 to 43 s each on 16 vCPUs (Intel Xeon).", "r²SCAN+rVV10 relaxation, 5 runs (72 atoms): from 18 s (18 k-points, 2 steps) to 67 s (75 k-points, 2 steps) on 16 vCPUs (Intel Xeon), summing to 3.4 min.", "r²SCAN+rVV10 single point with band energies, 3 runs (72 atoms, 18 k-points): from 15 s (bands at 8 k-points) to 44 s (bands at 89 k-points) on 16 vCPUs (Intel Xeon), summing to 1.7 min.", "Together these used 1.8 vCPU-hours."]}}